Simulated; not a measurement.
{"formula": "EuCuAs", "space_group": "P6_3/mmc", "property": "Mössbauer parameters", "of": {"nucleus": "151Eu"}, "method": {"name": "r²SCAN", "program": "dft", "known_error": "In our tests its isomer shifts missed 26 measured ones by 1.3 mm/s on average, of a range of 14."}, "notes": ["The parameters are for atoms at rest. Velocities are for the γ ray of 21.54 keV. The coupling is eQVzz, for the ground level's tabulated quadrupole moment Q of +903 mb (Stone, IAEA, INDC(NDS)-0833, 2021).", "The isomer shift is against EuF₃, from the density at the nucleus by a straight line that is fitted to the measured shifts of 26 sites. It spreads the shifts of Eu(II) about half as widely again as they are measured. For Eu(III) it has held only in oxides and a fluoride. Beside Cl and Br, r²SCAN left that ion partly divalent, and its shift 4 mm/s too low. We haven't compared this nucleus's calculated couplings with measured ones.", "Spin–orbit coupling is left out, which can move the gradients at and beside Eu. In our tests it moved some heavy elements' by next to nothing, and Bi's in Bi₂Se₃ by over half.", "The gradients are those of the magnetic state, whose order, uneven filling of the orbitals or slight distortion can give a site a gradient or an asymmetry that the structure's symmetry forbids.", "In a metal, Eu that is really trivalent or of intermediate valence can come out too nearly divalent, with a shift that is several mm/s too low.", "The remaining notes are on the crystal's structure and ground state.", "r²SCAN puts Eu's filled 4f levels too high, which narrows the gap of a compound of divalent Eu or closes it, and its volume can be 5% too small.", "r²SCAN can choose the wrong magnetic order in a metal."], "structure": {"cell": {"a": 4.184, "c": 8.326}, "sites": [["Eu", "2a", 0, 0, 0], ["Cu", "2c", "1/3", "2/3", 0.25], ["As", "2d", "1/3", "2/3", 0.75]], "relaxed_in": "r²SCAN", "starting_structure": "a calculated one from the Materials Project"}, "values": {"sites": {"Eu": {"isomer_shift_mm_per_s": -9.7, "quadrupole_coupling_mm_per_s": -3.59, "Vzz_1e21_V_per_m2": -2.86, "asymmetry": 0, "Vzz_axis": "along c"}}}, "ground_state": {"method": "r²SCAN", "program": "dft", "energy_above_hull_meV_per_atom": 0, "magnetic_order": "ferromagnetic"}, "notes_on_the_results": {"notes": ["No hyperfine field is given, since in our tests at Eu and Gd its contact part was 3 to 8 times the whole measured field."]}, "run_times": {"this_property": ["r²SCAN single point with electric field gradients, 2 runs (6 atoms, spin-polarised): 29 s (1,800 k-points) and 55 s (4,000 k-points) on 16 vCPUs (AMD EPYC)."]}}